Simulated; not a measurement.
{"series": "Guests put into the same voids of amorphous W₅₀Si₂₀N₃₀, in which only the guest changes", "guest": "Ti", "host": "amorphous W₅₀Si₂₀N₃₀", "what": "One extra Ti atom, put in turn into each cell's roomiest void and the roomiest that lies 4.5 Å or more from that, and the lowest way that was found out of the place in which it comes to rest. That can be the site of a host atom, which it has pushed away. These are single hops, often uphill or with neighbours moving too, and not a path across the film.", "method": "Plane-wave PAW DFT in our DFT code, in neutral cells at the host's own lattice, with a Gaussian smearing of 0.1 eV and no vibrational terms. r²SCAN relaxed the atoms to about 0.025 eV/Å, and ran climbing-image elastic bands to 0.06, at the one k-point (¼, ¼, ¼) and without the program's default test that a top has only one unstable direction. Its energies are single points with a search for lower electronic states, on a shifted 2×2×2 mesh, with a smooth cutoff centred on 510 eV, and are extrapolated to no smearing. PBEsol and RPBE have the same structures, scaled to the host's volume in that functional, with no relaxation or search of their own, so a very low barrier can come out negative. They start from r²SCAN's state, or for a foreign guest from V to Ni afresh, with a moment on it.", "search": "The learned potential PET-MAD-S 1.6 let the guest fall, up to six times, to any lower state that it found within 2 Å or behind a barrier under 0.3 eV. It then pulled it in up to 16 directions until it rested in a well 2 Å or more away, and relaxed up to six of those paths. r²SCAN ran up to four of the lowest. From r²SCAN's start, another learned potential then made bands to up to 32 points around the guest, and r²SCAN ran up to three of the lowest. Where r²SCAN met a lower start, both searches proposed again from there, for up to six rounds in all. r²SCAN's lowest band from the last start that moves the guest 1.8 Å or more is given, with any that ends in a well preferred.", "definitions": "The solution energy is the cell's with the guest, less the host's and that of an atom of the guest's element. Where the host relaxed to a lower state once the guest was taken out, that state is the reference (host_settled_by_eV). The barrier is the path's top over its start, and the top over the element is the sum of those two. Any settling of the glass along the path counts in its top and end. An element's reference is its crystal, relaxed in each functional: hexagonal close-packed Ti. A rate is (kT/h) exp(−barrier/kT), with that prefactor assumed, for a guest that is already at the start. It ignores the hop back, and so is no rate of diffusion. Neighbours lie within 0.45 Å of the sum of the two covalent radii. Charges and volumes are Bader's, and are null where the program warned of unstable basins at or beside the guest, and for Be, whose charges proved erratic. Moments are Hirshfeld's, and in a host that is otherwise no magnet a small one on the cell alone may be an artefact. atoms_near lists those within 3.6 Å of the guest, by their x, y and z from it in Å. band is at the one k-point, and gives each image's distance of the guest from its start in Å, and its energy in eV. Of the other bands, an unfinished one was usually stopped as too high, so its top is no saddle, and one to no well ends under 0.05 eV below its top. band's_warnings are the program's own codes. estimated_change_at_a_relaxed_volume_eV comes from the pressures and the bulk modulus, and isn't included in any value.", "lab_check": "This missed its check. It rests on three loose measurements of Cu's activation energy, with a mark of 25% on average. The last probably includes the energy of solution, and our mean top over the element is 58% under it. We found no value that we could use for amorphous Ta–N, Ta–Si–N, Ti–Si–N, W–N or a carbide. In 32 scored cases in metallic glasses the same barrier was on average 53% off, and too low in all. So these single hops' barriers and rates shouldn't be taken for those of long-range diffusion. No solution energy was checked.", "known_errors": "Sites differ, so in nitrides and carbides a case's mean solution energy has a standard error of about 0.24 eV (34% of its typical size), and its mean barrier one of 0.23 eV (18%). In other hosts those are 0.16 eV (26%) and 0.18 eV (16%). A missed path leaves a barrier too high, and a missed site leaves a solution energy too high and usually its barrier too low. A settling of the glass that no run exposed counts as binding, and leaves a solution energy too low. The later rounds of the search lowered the first round's top by over 0.1 eV in 161 of 791 voids. In 5% of hops the motion across the top is chiefly the host's, so the barrier of the guest's own step may differ. In 15 cases, a search twice as hard from another seed moved 90 solution energies by a mean of 0.24 eV (31% of their mean size): 22 down and 14 up by over 0.1 eV, and at worst by 2.0. It moved 88 barriers by a mean of 0.29 eV (22% of their mean size): 22 down and 24 up by over 0.1 eV, and at worst by 2.5. It moved those 15 cases' mean barriers by a mean of 0.16 eV (12% of their mean size). Going from the one k-point to the mesh moved 1309 barriers of voids and vacancies by a mean of 0.05 eV (5% of their mean size), and a 3×3×3 mesh then moved 16 voids' barriers by a mean of 0.02 eV (1% of their mean size). VASP's r²SCAN, on the same structures, differed from 23 barriers by a mean of 0.005 eV (0.5% of their mean size). The test of a top's order left 13 voids' barriers unchanged, 12 of them in metallic glasses. Three more, in trial cells of nitrides, gave no comparison, as the repeat found a lower start. No larger cell was tried.", "note": "These cells have only 0.4 to 0.9 N beside each Si, against 2.2 to 3.2 in our W–Si–N glasses with more N. So fast a quench may leave too few Si–N bonds, and the effect on these values is untested.", "the_host": {"cells": "3 periodic cells with no surface, chosen from four or five for a low energy and no strong Bragg peak, though so small a cell can be partly ordered or demixed. Learned potentials quenched them from the melt (NEP89, under 1 GPa, at about 8 and 30 K/ps; PET-MAD-S 1.6 at about 200 K/ps), with springs to keep hot anions from pairing. The learned PET-MAD-S 1.6 annealed each briefly and kept whichever of 340 or more local disturbances, swaps of unlike atoms among them, lowered it, and r²SCAN relaxed it to about zero stress. Such a glass can still settle further, and a deposited film can be more porous, less pure or crystalline.", "atoms_in_a_cell": {"N": 33, "Si": 22, "W": 55}, "in_r²SCAN_without_spin": {"density_g_cm3": 13.04, "one_cell's_rough_bulk_modulus_GPa": 250, "states_at_the_Fermi_level_per_eV_and_atom": 0.35, "mean_Bader_charges_e": {"N": -1.6, "Si": 0.22, "W": 0.87}}}, "over_the_voids": {"solution_energy_eV": {"count": 6, "r²SCAN's_standard_error": 0.25, "methods'_agreement_beyond_0.05_eV": {"on_each_member's_sign": {"agree": 6, "disagree": 0}, "on_each_pair's_order": {"agree": 12, "disagree": 1, "too_close_to_tell": 2}}}, "barrier_eV": {"count": 6, "r²SCAN's_range": [1.22, 3.08], "r²SCAN's_standard_error": 0.26, "methods'_agreement_beyond_0.05_eV": {"on_each_member's_sign": {"agree": 6, "disagree": 0}, "on_each_pair's_order": {"agree": 11, "disagree": 2, "too_close_to_tell": 2}}}, "top_over_the_element_eV": {"count": 6, "r²SCAN's_range": [-0.4, 1.09], "r²SCAN's_standard_error": 0.28, "methods'_agreement_beyond_0.05_eV": {"on_each_member's_sign": {"agree": 5, "disagree": 0, "too_close_to_tell": 1}, "on_each_pair's_order": {"agree": 12, "disagree": 1, "too_close_to_tell": 2}}}}, "voids": [{"cell": 1, "solution_energy_eV": {"r²SCAN": -1.99, "PBEsol": -2.01, "RPBE": -1.73}, "barrier_eV": {"r²SCAN": 3.08, "PBEsol": 2.88, "RPBE": 2.79}, "top_over_the_element_eV": {"r²SCAN": 1.09, "RPBE": 1.06}, "end_over_start_eV": {"r²SCAN": 2.46, "PBEsol": 2.29, "RPBE": 2.23}, "log10_of_the_hop's_rate_per_s": {"100 °C": {"r²SCAN": -28.7, "PBEsol": -26.0, "RPBE": -24.9, "spread": 3.8}, "400 °C": {"r²SCAN": -9.9, "PBEsol": -8.4, "RPBE": -7.8, "spread": 2.1}}, "in_r²SCAN": {"start's_distance_from_the_void_Å": 0.1, "at_the_start": {"neighbours": {"N": {"count": 3, "shortest_Å": 2.03, "mean_Å": 2.14}, "Si": {"count": 3, "shortest_Å": 2.67, "mean_Å": 2.69}, "W": {"count": 8, "shortest_Å": 2.64, "mean_Å": 2.9}}, "charge_e": 1.45, "volume_Å³": 8.7, "moment_μB": 0.0}, "host_atoms_displaced_over_1_Å_at_the_start": {}, "rise_in_the_cell's_pressure_on_insertion_GPa": 2.17, "estimated_change_at_a_relaxed_volume_eV": {"solution_energy": -0.07, "barrier": -0.04}, "at_the_top": {"neighbours": {"N": {"count": 2, "shortest_Å": 1.95, "mean_Å": 1.98}, "Si": {"count": 2, "shortest_Å": 2.43, "mean_Å": 2.71}, "W": {"count": 9, "shortest_Å": 2.63, "mean_Å": 3.1}}, "charge_e": 1.44, "volume_Å³": 9.4, "moment_μB": 0.0}, "moving_most_across_the_top": "the guest", "at_the_end": {"neighbours": {"N": {"count": 2, "shortest_Å": 2.06, "mean_Å": 2.08}, "Si": {"count": 2, "shortest_Å": 2.6, "mean_Å": 2.6}, "W": {"count": 9, "shortest_Å": 2.54, "mean_Å": 2.98}}, "charge_e": 1.4, "volume_Å³": 9.2, "moment_μB": 0.0}, "jump_Å": 2.46, "neighbours_left_behind": 7, "other_atoms_that_moved_over_1_Å": ["Si 1.5", "W 1.4"], "band": [[0.0, 0.0], [0.1, 0.47], [0.2, 1.57], [0.3, 2.31], [1.0, 3.04], [1.7, 2.86], [2.1, 2.84], [2.4, 2.75], [2.5, 2.27], [2.5, 2.52]], "band's_warnings": ["neb_end_point"], "other_bands'_tops_eV": ["3.32 (unfinished)", "3.60 (unfinished)", "3.65 (unfinished)"], "proposed_paths_that_gave_no_band": 1, "moved_with_spin": false, "rise_in_the_cell's_pressure_from_start_to_top_GPa": 0.54}}, {"cell": 1, "doubts": ["Some of these results are doubtful; see the notes after them."], "solution_energy_eV": {"PBEsol": -1.99, "RPBE": -1.66}, "barrier_eV": {"PBEsol": 1.27}, "top_over_the_element_eV": {"PBEsol": -0.72, "RPBE": -0.24}, "end_over_start_eV": {"PBEsol": 1.05, "RPBE": 1.29}, "log10_of_the_hop's_rate_per_s": {"100 °C": {"r²SCAN": -10.4, "PBEsol": -4.3, "RPBE": -6.3, "spread": 6.1}, "400 °C": {"r²SCAN": 0.3, "PBEsol": 3.6, "RPBE": 2.5, "spread": 3.3}}, "host_settled_by_eV": {"r²SCAN": 1.08}, "in_r²SCAN": {"start's_distance_from_the_void_Å": 0.5, "at_the_start": {"neighbours": {"N": {"count": 3, "shortest_Å": 1.96, "mean_Å": 2.01}, "Si": {"count": 3, "shortest_Å": 2.54, "mean_Å": 2.76}, "W": {"count": 8, "shortest_Å": 2.58, "mean_Å": 3.09}}, "charge_e": 1.58, "volume_Å³": 8.5, "moment_μB": 0.0}, "host_atoms_displaced_over_1_Å_at_the_start": {"W": 1}, "rise_in_the_cell's_pressure_on_insertion_GPa": 1.81, "estimated_change_at_a_relaxed_volume_eV": {"solution_energy": -0.02, "barrier": 0.02}, "at_the_top": {"neighbours": {"N": {"count": 2, "shortest_Å": 1.94, "mean_Å": 2.01}, "Si": {"count": 4, "shortest_Å": 2.41, "mean_Å": 2.64}, "W": {"count": 5, "shortest_Å": 2.55, "mean_Å": 2.91}}, "charge_e": 1.4, "volume_Å³": 9.0, "moment_μB": 0.0}, "moving_most_across_the_top": "N, 4.8 Å from the guest", "at_the_end": {"neighbours": {"N": {"count": 3, "shortest_Å": 2.01, "mean_Å": 2.17}, "Si": {"count": 3, "shortest_Å": 2.43, "mean_Å": 2.48}, "W": {"count": 5, "shortest_Å": 2.67, "mean_Å": 2.88}}, "charge_e": 1.47, "volume_Å³": 9.0, "moment_μB": 0.0}, "jump_Å": 2.67, "neighbours_left_behind": 10, "other_atoms_that_moved_over_1_Å": ["Si 1.2", "N 1.1", "W 1.1"], "band": [[0.0, 0.0], [0.6, 0.31], [1.2, 1.38], [1.7, 1.54], [1.8, 1.72], [1.8, 1.84], [1.8, 1.58], [1.9, 1.66], [2.4, 1.63], [2.6, 1.62], [2.7, 1.62]], "band's_warnings": ["neb_end_point"], "other_bands'_tops_eV": ["2.25", "2.49", "2.55", "2.82", "2.69 (unfinished)", "3.34 (unfinished)"], "moved_with_spin": false, "rise_in_the_cell's_pressure_from_start_to_top_GPa": -0.64}, "notes_on_the_results": {"doubts": ["The motion across the top is chiefly that of other atoms, so the barrier of the hopping atom's own step may differ.", "The host settled by 1.1 eV around this guest, so its cell is no longer quite the one that other guests met."]}}, {"cell": 2, "solution_energy_eV": {"r²SCAN": -1.62, "PBEsol": -1.83}, "barrier_eV": {"r²SCAN": 1.22, "PBEsol": 1.18, "RPBE": 1.15}, "top_over_the_element_eV": {"r²SCAN": -0.4, "PBEsol": -0.65, "RPBE": -0.26}, "end_over_start_eV": {"r²SCAN": 1.13, "PBEsol": 1.23, "RPBE": 1.13}, "log10_of_the_hop's_rate_per_s": {"100 °C": {"r²SCAN": -3.6, "PBEsol": -3.0, "RPBE": -2.7, "spread": 0.9}, "400 °C": {"r²SCAN": 4.0, "PBEsol": 4.3, "RPBE": 4.5, "spread": 0.5}}, "in_r²SCAN": {"start's_distance_from_the_void_Å": 2.6, "at_the_start": {"neighbours": {"N": {"count": 2, "shortest_Å": 2.03, "mean_Å": 2.05}, "Si": {"count": 3, "shortest_Å": 2.5, "mean_Å": 2.67}, "W": {"count": 7, "shortest_Å": 2.73, "mean_Å": 2.81}}, "volume_Å³": 9.3, "moment_μB": 0.0}, "host_atoms_displaced_over_1_Å_at_the_start": {}, "rise_in_the_cell's_pressure_on_insertion_GPa": 0.96, "estimated_change_at_a_relaxed_volume_eV": {"solution_energy": -0.02, "barrier": 0.0}, "at_the_top": {"neighbours": {"N": {"count": 2, "shortest_Å": 2.15, "mean_Å": 2.24}, "Si": {"count": 3, "shortest_Å": 2.58, "mean_Å": 2.79}, "W": {"count": 7, "shortest_Å": 2.68, "mean_Å": 2.86}}, "charge_e": 1.24, "volume_Å³": 10.1, "moment_μB": 0.0}, "moving_most_across_the_top": "N, 8.4 Å from the guest", "at_the_end": {"neighbours": {"N": {"count": 4, "shortest_Å": 2.04, "mean_Å": 2.27}, "Si": {"count": 3, "shortest_Å": 2.7, "mean_Å": 2.89}, "W": {"count": 6, "shortest_Å": 2.68, "mean_Å": 2.87}}, "charge_e": 1.54, "volume_Å³": 9.3, "moment_μB": 0.0}, "jump_Å": 3.42, "neighbours_left_behind": 8, "other_atoms_that_moved_over_1_Å": ["Si 1.4", "W 1.1"], "band": [[0.0, 0.0], [0.5, 0.58], [1.3, 0.75], [1.7, 0.73], [2.0, 0.83], [2.2, 1.26], [2.4, 0.96], [2.7, 0.98], [3.0, 1.05], [3.2, 1.13], [3.4, 1.13]], "band's_warnings": ["neb_end_point"], "other_bands'_tops_eV": ["0.83 (to no well)", "1.98 (unfinished)", "2.20 (unfinished)"], "moved_with_spin": false, "rise_in_the_cell's_pressure_from_start_to_top_GPa": -0.03}}, {"cell": 2, "barrier_eV": {"PBEsol": 1.88}, "end_over_start_eV": {"PBEsol": 1.3, "RPBE": 1.25}, "log10_of_the_hop's_rate_per_s": {"100 °C": {"r²SCAN": -8.2, "PBEsol": -12.5, "RPBE": -7.1, "spread": 5.4}, "400 °C": {"r²SCAN": 1.5, "PBEsol": -0.9, "RPBE": 2.0, "spread": 2.9}}, "in_r²SCAN": {"start's_distance_from_the_void_Å": 1.5, "at_the_start": {"neighbours": {"N": {"count": 5, "shortest_Å": 1.99, "mean_Å": 2.1}, "W": {"count": 11, "shortest_Å": 2.88, "mean_Å": 3.17}}, "charge_e": 1.84, "volume_Å³": 8.3, "moment_μB": 0.0}, "host_atoms_displaced_over_1_Å_at_the_start": {"Si": 1, "W": 2}, "rise_in_the_cell's_pressure_on_insertion_GPa": -0.28, "estimated_change_at_a_relaxed_volume_eV": {"solution_energy": 0.0, "barrier": 0.0}, "at_the_top": {"neighbours": {"N": {"count": 4, "shortest_Å": 1.95, "mean_Å": 2.04}, "Si": {"count": 1, "shortest_Å": 2.83, "mean_Å": 2.83}, "W": {"count": 7, "shortest_Å": 2.84, "mean_Å": 3.13}}, "charge_e": 1.75, "volume_Å³": 9.2, "moment_μB": 0.0}, "moving_most_across_the_top": "Si, 2.8 Å from the guest", "at_the_end": {"neighbours": {"N": {"count": 3, "shortest_Å": 2.01, "mean_Å": 2.06}, "Si": {"count": 1, "shortest_Å": 2.8, "mean_Å": 2.8}, "W": {"count": 10, "shortest_Å": 2.69, "mean_Å": 3.04}}, "charge_e": 1.56, "volume_Å³": 9.1, "moment_μB": 0.0}, "jump_Å": 2.94, "neighbours_left_behind": 11, "other_atoms_that_moved_over_1_Å": ["Si 2.1", "W 1.3", "Si 1.2", "Si 1.1"], "band": [[0.0, 0.0], [0.9, 0.13], [1.1, 0.69], [1.1, 0.66], [1.1, 0.82], [1.5], [1.9, 0.55], [2.0, -0.07], [1.9, 0.21], [1.9, 0.33], [2.9, 0.98]], "band's_warnings": ["neb_end_point"], "other_bands'_tops_eV": ["3.13", "2.37 (unfinished)", "2.58 (unfinished)", "2.79 (unfinished)", "2.84 (unfinished)"], "moved_with_spin": false, "rise_in_the_cell's_pressure_from_start_to_top_GPa": 0.71}}, {"cell": 3, "log10_of_the_hop's_rate_per_s": {"100 °C": {"r²SCAN": -10.9, "PBEsol": -15.3, "RPBE": -8.2, "spread": 7.1}, "400 °C": {"r²SCAN": 0.0, "PBEsol": -2.5, "RPBE": 1.4, "spread": 3.9}}, "in_r²SCAN": {"start's_distance_from_the_void_Å": 0.1, "at_the_start": {"neighbours": {"N": {"count": 3, "shortest_Å": 2.07, "mean_Å": 2.12}, "Si": {"count": 3, "shortest_Å": 2.45, "mean_Å": 2.61}, "W": {"count": 7, "shortest_Å": 2.64, "mean_Å": 2.95}}, "charge_e": 1.41, "volume_Å³": 8.8, "moment_μB": 0.0}, "host_atoms_displaced_over_1_Å_at_the_start": {}, "rise_in_the_cell's_pressure_on_insertion_GPa": 0.79, "estimated_change_at_a_relaxed_volume_eV": {"solution_energy": -0.02, "barrier": -0.14}, "at_the_top": {"neighbours": {"N": {"count": 2, "shortest_Å": 1.87, "mean_Å": 2.21}, "Si": {"count": 2, "shortest_Å": 2.39, "mean_Å": 2.5}, "W": {"count": 7, "shortest_Å": 2.6, "mean_Å": 2.99}}, "charge_e": 1.37, "volume_Å³": 9.4, "moment_μB": 0.0}, "moving_most_across_the_top": "N, 2.6 Å from the guest", "at_the_end": {"neighbours": {"N": {"count": 1, "shortest_Å": 1.88, "mean_Å": 1.88}, "Si": {"count": 2, "shortest_Å": 2.38, "mean_Å": 2.46}, "W": {"count": 7, "shortest_Å": 2.6, "mean_Å": 2.95}}, "charge_e": 1.31, "volume_Å³": 9.5, "moment_μB": 0.0}, "jump_Å": 2.3, "neighbours_left_behind": 8, "other_atoms_that_moved_over_1_Å": [], "band": [[0.0, 0.0], [0.1, 0.12], [0.2, 0.1], [0.3, 0.3], [0.6, 0.88], [1.2, 1.53], [1.8, 1.49], [1.9, 1.32], [2.2, 1.66], [2.3, 1.5]], "band's_warnings": ["neb_end_point"], "other_bands'_tops_eV": ["1.67", "2.44 (unfinished)", "2.72 (unfinished)", "2.80 (unfinished)", "3.10 (unfinished)"], "moved_with_spin": false, "rise_in_the_cell's_pressure_from_start_to_top_GPa": 1.98}}, {"cell": 3, "log10_of_the_hop's_rate_per_s": {"100 °C": {"r²SCAN": -8.1, "PBEsol": -7.1, "RPBE": -4.8, "spread": 3.3}, "400 °C": {"r²SCAN": 1.5, "PBEsol": 2.1, "RPBE": 3.4, "spread": 1.9}}, "in_r²SCAN": {"start's_distance_from_the_void_Å": 0.6, "at_the_start": {"neighbours": {"N": {"count": 3, "shortest_Å": 2.03, "mean_Å": 2.17}, "Si": {"count": 2, "shortest_Å": 2.41, "mean_Å": 2.48}, "W": {"count": 9, "shortest_Å": 2.51, "mean_Å": 2.95}}, "charge_e": 1.28, "volume_Å³": 8.7, "moment_μB": 0.0}, "host_atoms_displaced_over_1_Å_at_the_start": {"N": 1}, "rise_in_the_cell's_pressure_on_insertion_GPa": 2.4, "estimated_change_at_a_relaxed_volume_eV": {"solution_energy": -0.12, "barrier": -0.01}, "at_the_top": {"neighbours": {"N": {"count": 2, "shortest_Å": 2.11, "mean_Å": 2.26}, "Si": {"count": 2, "shortest_Å": 2.28, "mean_Å": 2.72}, "W": {"count": 10, "shortest_Å": 2.55, "mean_Å": 2.99}}, "charge_e": 1.25, "volume_Å³": 9.5, "moment_μB": 0.0}, "moving_most_across_the_top": "the guest", "at_the_end": {"neighbours": {"N": {"count": 1, "shortest_Å": 1.98, "mean_Å": 1.98}, "Si": {"count": 2, "shortest_Å": 2.69, "mean_Å": 2.91}, "W": {"count": 9, "shortest_Å": 2.6, "mean_Å": 2.96}}, "charge_e": 1.32, "volume_Å³": 10.2, "moment_μB": 0.0}, "jump_Å": 2.28, "neighbours_left_behind": 7, "other_atoms_that_moved_over_1_Å": ["W 2.1", "Si 1.5"], "band": [[0.0, 0.0], [0.0, 0.29], [0.3, 0.9], [0.8, 1.61], [1.3, 1.22], [1.5, 1.14], [1.5, 1.54], [1.8, 1.38], [1.9], [2.0, 1.56], [2.3, 1.44]], "band's_warnings": ["neb_end_point"], "other_bands'_tops_eV": ["2.57", "2.76 (unfinished)", "3.07 (unfinished)", "4.49 (unfinished)", "5.19 (unfinished)"], "moved_with_spin": false, "rise_in_the_cell's_pressure_from_start_to_top_GPa": 0.15}}], "run_times": ["a search for paths on the learned potential PET-MAD-S 1.6 (111 atoms): 3,034 s on 16 vCPUs (AMD EPYC).", "r²SCAN relaxations and elastic bands in our DFT code, for a guest in a void, 17 runs (111 atoms): 41 to 197 s each on one H100.", "searches for saddles and their ends with a learned potential, and not DFT, 9 runs (111 atoms): 49 to 239 s each on one shared H100.", "searches for lower electronic states, and single points in r²SCAN, PBEsol and RPBE, in our DFT code, 7 runs (110 to 111 atoms): 34 to 116 s each on one H100.", "a search for paths on the learned potential PET-MAD-S 1.6, 2 runs (111 atoms): 2,046 to 2,337 s each on 4 vCPUs (AMD EPYC).", "r²SCAN relaxation of an element's crystal in our DFT code (2 atoms): 12 s on 8 vCPUs (AMD EPYC).", "PBEsol relaxation of an element's crystal in our DFT code (2 atoms): 8 s on 8 vCPUs (AMD EPYC).", "RPBE relaxation of an element's crystal in our DFT code (2 atoms): 8 s on 8 vCPUs (AMD EPYC).", "searches for lower electronic states, and single points in r²SCAN, PBEsol and RPBE, in our DFT code, 3 runs (110 atoms): 29 to 40 s each on one H200."]}